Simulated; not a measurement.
{"formula": "Y6GeSe5", "space_group": "C2/m", "property": "plasma frequency and Fermi velocity", "method": {"name": "r²SCAN", "program": "The DFT code and BoltzTraP2 26.3.1", "known_error": "In our tests on 28 metals, its plasma frequencies missed the measured ones by 13% in the median and were mostly too high, most of all in the magnets Fe and FeSn, at 1.7 and 2.6 times the measured."}, "notes": ["BoltzTraP2 interpolated the bands from 1568 irreducible k-points. The sums over the Fermi surface are at 300 K, without spin–orbit coupling. The plasma frequency is Drude's, unscreened. All electrons are taken to have one mean free path λ, which isn't calculated. Correlations that make electrons heavier are left out."], "values": {"plasma_frequency_eV": 4.39, "rms_fermi_velocity_1e5_m_per_s": 6.72, "resistivity_times_mean_free_path_1e-16_ohm_m2": 18.1, "lowest_plasma_frequency_eV": 4.17, "highest_plasma_frequency_eV": 4.51, "resistivity_times_mean_free_path_along_best_axis_1e-16_ohm_m2": 17.2, "resistivity_times_mean_free_path_along_worst_axis_1e-16_ohm_m2": 19.9}, "structure": {"cell": {"a": 7.102, "b": 12.283, "c": 7.085, "beta": 109.45}, "sites": [["Y", "4i", 0.2406, 0, 0.7561], ["Y", "8j", 0.2417, 0.1617, 0.2428], ["Ge", "2a", 0, 0, 0], ["Se", "2d", 0, 0.5, 0.5], ["Se", "4g", 0, 0.3338, 0], ["Se", "4h", 0, 0.1701, 0.5]], "relaxed_in": "r²SCAN", "starting_structure": "a calculated one from the Alexandria database"}, "ground_state": {"method": "r²SCAN", "program": "dft", "energy_above_hull_meV_per_atom": 0, "magnetic_order": "none"}, "notes_on_the_results": {"notes": ["The plasma frequency is 4.51 eV at 2° from [101], 4.47 along b and 4.17 at 2° from [10−1], with a root mean square of 4.39. On their own k-mesh, these sums have 0.40 states per eV and atom at the Fermi level.", "The resistivity times λ is 17.2 × 10⁻¹⁶ Ω m² along b, 17.5 along [101] and 19.9 along [10−1], with a harmonic mean of 18.1."]}, "run_times": {"this_property": ["r²SCAN single point with band energies, 7 runs (12 atoms, 180 k-points): from 14 s (bands at 88 k-points) to 62 s (bands at 1,568 k-points) on 16 vCPUs (AMD EPYC), summing to 3.4 min.", "BoltzTraP2, band interpolation and Boltzmann transport, 4 runs (12 atoms, 6 bands): from 5 s (88 irreducible k-points) to 14 s (1,568 irreducible k-points) on 4 vCPUs (AMD EPYC), summing to 31 s.", "Together these used 57 vCPU-minutes."]}}